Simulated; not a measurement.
{"formula": "Rb3KTc2O8", "space_group": "P-3m1", "property": "magnetic ground state among collinear orders", "method": {"name": "r²SCAN", "program": "dft", "known_error": "On insulators without a U in our tests, it told rightly whether a magnet has a net moment or is an antiferromagnet in 124 of 135, missed measured ordered moments by 0.4 μB on average, and gave an order to 9 of 22 that really have none. Its competing phases and elements may have used any of our builds. Put on one zero, their energies agreed within 0.13 meV per atom in nine of ten, but about one magnetic run in fifty ended in another state."}, "notes": ["The moments are spins alone, and a site's is that within a sphere whose radius is about 0.4 of its atom's shortest bond. That holds only a third to three quarters of a 4d or 5d ion's spin.", "A label such as O1 counts that element's sites, in the structure's order."], "caution": "Some of these results are doubtful; see the notes after them.", "structure": {"cell": {"a": 6.273, "c": 8.092}, "sites": [["Rb", "1a", 0, 0, 0], ["Rb", "2d", "1/3", "2/3", 0.3437], ["K", "1b", 0, 0, 0.5], ["Tc", "2d", "1/3", "2/3", 0.7956], ["O", "2d", "1/3", "2/3", 0.0111], ["O", "6i", 0.1824, 0.8176, 0.7122]], "relaxed_in": "r²SCAN", "starting_structure": "a calculated one from the Alexandria database"}, "values": {"magnetic_order": "ferromagnetic", "kind_of_order_is_decided_in_this_method": false, "net_moment_μB_per_formula_unit": 2.0, "magnetisation_T": 0.085, "site_moments_μB": {"Tc": 0.41, "O1": 0.05, "O2": [0.09, 0.06]}, "list_of_orders_from_another_structure_or_filling": [{"order": "spins opposed in none of the Tc–Tc pairs at 4.89 Å, none at 4.91 Å and all at 5.97 Å", "energy_meV_per_magnetic_atom": -0.3}, {"order": "parallel spins", "energy_meV_per_magnetic_atom": 0}, {"order": "spins opposed in all of the Tc–Tc pairs at 4.89 Å, none at 4.91 Å and none at 5.97 Å", "energy_meV_per_magnetic_atom": 0.1}, {"order": "spins opposed in all of the Tc–Tc pairs at 4.89 Å, all at 4.91 Å and all at 5.97 Å", "energy_meV_per_magnetic_atom": 0.7}]}, "ground_state": {"method": "r²SCAN", "program": "dft", "energy_above_hull_meV_per_atom": 8}, "notes_on_the_results": {"notes": ["By their coarse meshes of k-points, the list's energies can be several meV off.", "The runs in the list of orders had another structure, spin state or filling of the orbitals than the ground state, so their energies don't measure the coupling of its spins.", "The magnetic order is undecided, since the lowest states are too close to rank with confidence. One of them has opposed spins and no net moment, and the values are for another.", "No state is clearly lower than this one, of those found from 17 collinear starts. The list's distances and energies, per Tc, are from rougher runs with fewer k-points, on one structure close to the final one. With the two compared states relaxed and with the full k-points, the best other state lies 0.3 meV per Tc lower. That is so slight that parallel spins are shown by convention. The list leaves out further states, from +0.9 up.", "Parallel spins gain 56 meV per Tc on leaving the crystal's symmetry, under which the electrons share a degenerate level's orbitals equally. That comes from filling some of those orbitals rather than others, together with the distortion, and mostly from the filling if the atoms hardly move.", "A distortion to a lower symmetry strains the crystal by up to 0.7% and shifts atoms by up to 0.09 Å, which is averaged out in the structure that is given.", "Without a U, the gap in r²SCAN of a compound with moments on an open d shell can be several times too narrow."]}}